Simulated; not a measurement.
{"formula": "B6Sb", "space_group": "R-3m", "property": "band gap", "method": {"name": "HSE06, without phonons or spin–orbit coupling, but for the values that name the coupling", "program": "dft", "known_error": "In our tests on 150 semiconductors to which it gave 1 to 4 eV, HSE06 missed the measured gap by 0.3 eV on average, and was up to about 1 eV too narrow in ionic ones."}, "notes": ["HSE06's band edges were sought on its k-mesh, at points where the ground state's bands lie at or near their edges, and where its own levels pointed to a narrower gap. So a place that symmetry doesn't fix is usually taken from those bands, and is only rough.", "The change that spin–orbit coupling makes to the gap is from HSE06 made self-consistent with it.", "Coordinates of k are in the reciprocal axes of the conventional cell."], "structure": {"cell": {"a": 6.444, "c": 12.062}, "sites": [["B", "18h", 0.1015, 0.8985, 0.3806], ["B", "18h", 0.1418, 0.8582, 0.5275], ["Sb", "6c", 0, 0, 0.1104]], "relaxed_in": "r²SCAN", "starting_structure": "a calculated one from the Open Quantum Materials Database"}, "values": {"band_gap_eV": 2.92, "gap_type": "indirect", "valence_top_at": "near k = (0, 0.19, 0.42)", "conduction_bottom_at": "zone-boundary point k = (0, 0, 1.5)", "least_direct_gap_eV": 3.18, "least_direct_gap_at": "zone-boundary point k = (0, 0, 1.5)", "band_gap_with_spin_orbit_eV": 2.89, "least_direct_gap_with_spin_orbit_eV": 3.18}, "ground_state": {"method": "r²SCAN", "program": "dft", "energy_above_hull_meV_per_atom": 1, "band_gap_eV": 2.29, "band_gap_with_spin_orbit_eV": 2.28, "magnetic_order": "none"}, "run_times": {"this_property": ["HSE06 single point with band energies, 2 runs (14 atoms, bands at 2 k-points): 9 s (3×3×3 k-mesh) and 15 s (72 k-points) on 16 vCPUs (AMD EPYC).", "HSE06+SOC single point with band energies (14 atoms, 3×3×3 k-mesh, bands at 2 k-points): 52 s on 16 vCPUs (AMD EPYC).", "Together these used 20 vCPU-minutes."]}}